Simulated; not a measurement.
{"fragment": "I", "formula": "I", "covered_by": "F*, 12 in the cell, or 7.8 a nm²", "face": "NbSi₂(10-12)", "about": "Part of a network of reactions for the thermal atomic layer deposition of NbSi2 on itself. The slab was cut from the crystal at rev-vdW-DF2's lattice (a = 4.810, c = 6.607 Å), and is 7.6 Å thick, with its lowest 52% of atoms held and Si outermost. In rev-vdW-DF2 it had the lowest surface energy, by only 1 to 3%, of 24 endings of 6 low-index faces that aren't polar, each in its smallest cell, at chemical potentials midway between those of the film's equilibria with its two neighbouring solids. In rev-vdW-DF2's tests of this slab with Cl, CO and an adatom, a finer k-mesh than the energies' moved an energy of adsorption by up to 0.006 eV (0.5%), a wider cell (where the site was the same) by 0.01 eV (1.0%), and more held layers by 0.03 eV (2.5%), where the percentages are of those energies' mean size.", "method": "Plane-wave PAW DFT in our DFT code. rev-vdW-DF2 made the structures and vibrations, from starts that learned potentials proposed, and r²SCAN+rVV10, optB88-vdW and RPBE are single points on those structures. optB88-vdW is close kin to rev-vdW-DF2, so their agreement shows little. RPBE has no dispersion, so it binds large fragments too weakly, to the slab and to each other. A star marks what is adsorbed. Energies are electronic, with no zero-point energy unless they say so. PET-MAD ran with D3 dispersion. The slab is Nb27Si60, with its lowest 45 atoms held, in a cell of 1.53 nm² by 22.5 Å, with a dipole correction. Its k-mesh is 2×2 shifted for structures and 3×3 shifted for energies, which are extrapolated from a Gaussian smearing of 0.2 eV. Each energy had a search for lower electronic states. rev-vdW-DF2's also tested for a magnet, and the other methods have spin only where it found one. In a bond or a structure the slab's atoms are marked (s) and the layer's (l), and z is from the slab's highest atom under the layer alone. Atoms count as bonded within 1.22 times the sum of their covalent radii plus 0.1 Å, and hollows of different stacking aren't told apart. Wavenumbers are with the slab held still, so by the reduced mass the stretch of a bond to one of its atoms is too low, by up to about half where that atom is much the lighter. The layer is held still too, so the stretch of a heavy atom's bond to one of its light atoms can be several times too low. The layer's copies are spectators, and whatever the equation names is added to them. Every structure has that same count, which stay whole on the slab but are arranged anew, and its energy is taken against the layer alone, as its own search arranged it, which needn't be the lowest way. What is added can squeeze the spectators into the rest of a small cell, which can cost more than on a wide face at this coverage. Only a metal atom that is added, bare or in a complex, may bond to spectators, and not if one of its ligands is their like. Any other bond to one counts as another species, and so as another step. Whether such a layer would form, or last at a process's temperature, isn't tested here.", "the_layer_alone_in_rev-vdW-DF2": {"copies_by_their_bonds": {"F to 1 Nb and 1 Si": 6, "F to 1 Si": 6}, "it_rebuilds_the_face": "It moves atoms of the slab by up to about 1.1 Å."}, "known_errors": ["Against 9 binding energies of H, O and small molecules on Ru, Rh and Ir, derived from measurements, the mean absolute error was 0.33 eV (29% of the mean size) in rev-vdW-DF2, 0.49 (43%) in r²SCAN+rVV10, 0.33 (29%) in optB88-vdW and 0.29 (25%) in RPBE. In rev-vdW-DF2, all of them were too strong. RPBE's error is mostly that of NH₃ and two alkanes, which it binds too weakly or not at all. In rev-vdW-DF2, 7 differences between them of over 0.2 eV (0.61 on average) were 25% off, and 100% had the right sign. So rev-vdW-DF2 missed our pass mark (0.2 eV and 25%, with differences under 50% off and 85% right in sign). Trends between faces are barely tested. No measured case had a halogen, a precursor or a large ligand, or was on Mo or a compound.", "That check is of clean faces. Among spectators only two values were checked, water's binding among O on Ru and CO's barrier to burning among O on Rh (with 0.44 of a layer, against the measured 0.5), and the mean absolute error was 0.18 eV (20% of the mean size) in rev-vdW-DF2, 0.33 (37%) in r²SCAN+rVV10, 0.18 (21%) in optB88-vdW and 0.27 (30%) in RPBE. These are too few for a pass.", "A lower arrangement may exist. A fragment that is no step's reactant has seldom had such a start.", "Of 161 random states and tops on covered faces, a search twice as long from another seed found one lower by over 0.1 eV for 29 (18%), by 1.12 eV at most, and only a higher one for 25. It found one for 1 of the 2 that had none.", "In 14 random cases with no spin in the narrower cells, VASP's r²SCAN+rVV10 gave the saddles' heights over their two ends within 0.008 eV of this program's on average (1.0% of their mean size), and 0.04 eV at worst."], "search": "The learned potential PET-MAD relaxed 118 starts, and then 64 changes to the lowest. Some were set aside, as one of the slab's atoms left its site (2 starts). Another learned potential relaxed the lowest again. DFT relaxed 5 of the proposed structures.", "reaction": "I(g) → I*", "its_energy_eV": {"covered": {"rev-vdW-DF2": -2.71, "r²SCAN+rVV10": -2.76, "optB88-vdW": -2.71, "RPBE": -1.91, "range": "0.85 eV, 34% of their mean size (0.05 eV without RPBE)", "signs": "agree"}, "clean": {"rev-vdW-DF2": -2.82, "r²SCAN+rVV10": -2.89, "optB88-vdW": -2.77, "RPBE": -2.25}}, "rise_from_the_clean_face_eV": {"rev-vdW-DF2": 0.1, "r²SCAN+rVV10": 0.13, "optB88-vdW": 0.06, "RPBE": 0.34, "range": "0.28 eV, 178% of their mean size (0.07 eV without RPBE)", "signs": "agree"}, "in_rev-vdW-DF2": {"bonded": "I to 1 Nb and 1 Si", "bonded_on_the_clean_face": "I to 1 Nb and 1 Si", "bonds_to_the_slab_Å": {"I1–Si(s)": [2.58], "I1–Nb(s)": [3.01]}, "bader_charge_e": -0.33, "work_function_eV": {"the_layer_alone": 5.63, "with_it": 5.47}, "wavenumbers_cm-1": "55 71 125", "to_the_nearest_spectators_Å": ["I1–F(l) 3.48", "I1–F(l) 3.74", "I1–F(l) 3.77"], "structure_Å": "I1 0.00 0.00 1.04; Nb(s) 0.06 -1.27 -1.69; Si(s) 0.93 1.34 -0.95; F(l) 3.25 -1.17 0.59; F(l) -2.62 -2.65 0.67; F(l) -0.57 3.69 1.50"}, "notes_on_the_results": {"doubts": ["I*, with the layer, moves an atom of the slab by about 1.1 Å, so it doesn't simply lie on the face as that was cut."]}, "run_times": ["a search for a fragment's layers with the learned potential PET-MAD (123 atoms): 4,929 s on 16 vCPUs (AMD EPYC).", "anneals by molecular dynamics, and relaxations with a learned potential, and not DFT (99 atoms): 135 s on one shared H100.", "relaxations with a learned potential, and not DFT, 2 runs (99 to 100 atoms): 1 s each on one shared H100.", "rev-vdW-DF2 relaxation of a slab in our DFT code, 9 runs (99 to 100 atoms): 78 to 184 s each on 16 vCPUs (AMD EPYC, Intel Xeon).", "rev-vdW-DF2 single point on a slab in our DFT code, with a search for lower electronic states, 3 runs (99 to 100 atoms): 23 to 362 s each on 16 vCPUs (AMD EPYC, Intel Xeon).", "a search for a fragment's poses with the learned potential PET-MAD (88 atoms): 99 s on 16 vCPUs (AMD EPYC).", "a search for a fragment's poses among spectators with the learned potential PET-MAD (100 atoms): 683 s on 16 vCPUs (AMD EPYC).", "r²SCAN+rVV10 single point on a slab in our DFT code, with a search for lower electronic states, 2 runs (99 to 100 atoms): 104 to 166 s each on 16 vCPUs (AMD EPYC).", "optB88-vdW single point on a slab in our DFT code, with a search for lower electronic states, 2 runs (99 to 100 atoms): 36 to 52 s each on 16 vCPUs (AMD EPYC).", "RPBE single point on a slab in our DFT code, with a search for lower electronic states, 2 runs (99 to 100 atoms): 27 to 122 s each on 16 vCPUs (AMD EPYC, Intel Xeon).", "rev-vdW-DF2 force constants of an adsorbate by finite differences in our DFT code (100 atoms): 62 s on 16 vCPUs (AMD EPYC)."]}